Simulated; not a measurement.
{"material": "amorphous Hf₃₆La₂₆Si₂₆Ti₁₂ oxide", "nominal_atomic_percent": {"Hf": 12.54, "La": 9.06, "O": 65.16, "Si": 9.06, "Ti": 4.18}, "how_its_cells_were_made": "The learned potential PET-MAD-S 1.6 cooled 6 melts of about 100 atoms (starting temperature 4300 to 4500 K) at 94 to 99 K/ps, with its pressure corrected to DFT's, to 45% of their starting temperature, and then to 300 K in a few ps. VASP, in r²SCAN+rVV10 without spin, then relaxed each glass's atoms and volume at 0 K. Springs kept the hot anions from pairing. So fast a quench leaves more disorder than a real glass has, and the composition may really crystallise or unmix.", "cell": "Number 3 of 6. One cell's values scatter about the glass's.", "atoms_in_the_cell": {"Hf": 13, "La": 10, "O": 67, "Si": 9, "Ti": 4}, "structure": {"method": "A learned potential's quench, last relaxed in r²SCAN+rVV10 by our DFT code.", "cubic_cell_side_angstrom": 11.209, "positions_angstrom": {"Hf": [[0.1, 0.98, 3.81], [7.75, 9.2, 2.69], [7.98, 4.78, 6.68], [7.0, 0.96, 0.76], [1.14, 5.23, 10.58], [7.54, 5.35, 2.66], [3.23, 1.07, 1.9], [7.02, 6.25, 10.22], [2.88, 2.43, 5.03], [5.87, 3.31, 4.6], [8.44, 10.21, 5.71], [7.88, 7.77, 7.53], [3.4, 0.57, 8.29]], "La": [[9.64, 10.51, 9.17], [2.44, 9.34, 3.73], [1.69, 8.07, 7.91], [10.23, 7.0, 4.17], [4.81, 4.04, 0.86], [4.67, 4.23, 7.97], [10.9, 2.71, 7.7], [5.37, 9.52, 10.48], [5.68, 7.15, 5.09], [9.87, 3.4, 1.27]], "O": [[1.05, 3.3, 9.51], [9.2, 2.1, 9.16], [5.43, 5.19, 10.05], [1.2, 7.47, 2.7], [7.69, 5.42, 0.65], [9.36, 9.15, 7.23], [9.77, 2.37, 3.5], [8.97, 0.83, 1.37], [6.48, 3.56, 2.6], [4.29, 10.75, 2.79], [3.6, 7.92, 1.73], [3.18, 9.92, 9.54], [6.57, 2.19, 8.76], [10.26, 4.84, 10.37], [7.73, 4.45, 8.95], [5.75, 8.5, 3.01], [9.22, 9.17, 4.2], [9.93, 4.85, 7.68], [5.11, 1.5, 1.06], [7.97, 7.27, 3.08], [3.43, 7.08, 4.55], [0.56, 10.35, 5.1], [0.94, 1.61, 5.76], [6.79, 8.2, 9.26], [2.58, 2.44, 0.52], [0.76, 2.39, 2.45], [9.57, 0.67, 5.2], [8.93, 6.83, 9.18], [3.9, 2.28, 9.41], [1.61, 4.28, 4.43], [10.96, 0.29, 7.56], [1.8, 7.0, 0.07], [0.41, 6.37, 8.95], [0.56, 9.38, 9.4], [1.02, 6.99, 5.76], [4.29, 9.75, 5.22], [7.02, 5.09, 4.72], [6.38, 3.52, 6.56], [7.57, 2.78, 11.11], [6.92, 8.85, 6.17], [2.24, 0.78, 3.75], [7.05, 10.55, 4.12], [1.85, 0.97, 9.63], [9.21, 9.42, 1.24], [2.88, 5.42, 1.91], [7.81, 0.13, 7.46], [6.51, 6.2, 7.32], [5.44, 6.0, 2.51], [9.48, 5.03, 2.92], [5.29, 11.11, 8.31], [2.18, 10.64, 7.09], [6.65, 10.29, 1.21], [4.06, 4.16, 5.34], [2.96, 4.42, 10.29], [0.62, 4.63, 1.21], [11.08, 10.76, 2.51], [10.92, 11.08, 11.12], [3.41, 2.98, 2.9], [3.2, 2.09, 6.97], [8.79, 6.59, 6.09], [7.17, 0.07, 10.06], [9.15, 3.2, 5.96], [5.88, 7.54, 0.45], [3.11, 6.08, 7.16], [4.71, 1.51, 4.74], [2.34, 10.72, 0.93], [7.3, 1.91, 4.56]], "Si": [[8.85, 2.1, 4.8], [10.1, 5.72, 9.02], [5.17, 7.47, 1.91], [10.06, 10.79, 1.26], [2.27, 6.91, 1.62], [7.85, 2.94, 9.51], [2.48, 2.73, 10.13], [6.72, 0.6, 8.53], [0.84, 0.03, 6.41]], "Ti": [[2.47, 5.89, 5.45], [1.78, 3.93, 2.58], [1.59, 10.54, 10.47], [5.21, 10.93, 4.31]]}}, "density": {"method": "The volume that VASP's r²SCAN+rVV10 gave after the learned potential's quench.", "known_error": "It was 4% from the measured density (root mean square) in 45 oxide glasses and dense films.", "g_per_cm3": 6.16}, "thermal_conductivity": {"method": "Calculated by the harmonic theory of Allen and Feldman, in r²SCAN+rVV10 without spin, by our plane-wave PAW DFT code. That relaxed the cell's atoms again at its volume, to 0.003 eV/Å, and found its force constants by perturbation theory, at 500 eV and Γ. They were interpolated to 4×4×4 wavevectors, with the long-ranged forces of the Born charges. A mode's diffusivity sums its couplings to the others by the heat flux, and we gave that sum's delta function a Gaussian's standard deviation of 1.1 meV, which is four spacings of the lower half of the modes. The modes have Bose–Einstein statistics, and the structure is frozen at every temperature. Anharmonicity, the long free paths of sound waves, any electrons' heat and a film's interfaces are left out.", "known_error": "It usually reads low, and it failed its check on films. For about 55 bulk oxide glasses at room temperature, it gave a median 0.8 of the measured value, and 0.65 to 1.1 for eight in ten. About a quarter of those were measured as diffusivities, which we multiplied by our own heat capacities. For 19 oxide and nitride films the median was 0.8 too, but that range was 0.5 to 1.6, and it predicted the changes between one laboratory's films no better than assuming none. In–Zn and In–Ga–Zn oxides read 0.45 to 0.75, and no oxide of Hf or Zr could be checked. Other temperatures are nearly unchecked, and the cold values can be much lower still, as Si₃N₄'s was at 100 K.", "at_300_k_w_per_m_k": 0.662, "along_x_y_and_z_at_300_k_w_per_m_k": [0.647, 0.645, 0.693], "by_temperature_w_per_m_k": {"100 K": 0.347, "150 K": 0.465, "200 K": 0.552, "250 K": 0.616, "300 K": 0.662, "400 K": 0.72, "500 K": 0.754, "600 K": 0.774}}, "dielectric_response": {"method": "Perturbation theory in r²SCAN+rVV10 by our DFT code, on a shifted 2×2×2 mesh, with the ions' part from the harmonic modes at Γ. One soft mode can dominate that part in a cell.", "known_error": "These weren't themselves checked against measurements. In 356 oxide cells both constants were a median 2% above those of a method in VASP, whose static constant erred by about 25% against measured oxides. That one was 1.6 to 1.8 times too high for five of nine films with much La or Zr, and only 0.4 to 0.6 of the four highest measured constants, those of Nb₂O₅, SrTa₂O₆, LaLuO₃ and a bismuth borate.", "electronic_dielectric_constant": 3.77, "static_dielectric_constant": 18.1, "mean_born_charges_e": {"Hf": 4.76, "La": 4.22, "O": -2.26, "Si": 3.36, "Ti": 4.23}}, "run_times": ["r²SCAN+rVV10 relaxation, perturbation theory with a field and Allen–Feldman sums in our DFT code (103 atoms): 863 s on 16 vCPUs (AMD EPYC)."]}